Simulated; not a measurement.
{"formula": "RhSn4", "space_group": "I4_1/acd", "property": "electric field gradients and quadrupole couplings", "method": {"name": "r²SCAN", "program": "dft", "known_error": "In our tests on 74 crystals, 83 quadrupole couplings of various elements lay typically 10% from the measured ones, and within 25% four times in five, though small ones can be far off."}, "notes": ["The gradients are for atoms at rest. Vzz is the tensor's principal value of largest size.", "Spin–orbit coupling is left out, which can move the gradients at and beside Sn. In our tests it moved some heavy elements' by next to nothing, and Bi's in Bi₂Se₃ by over half.", "The remaining notes are on the crystal's structure and ground state.", "A real form can lie above another if it is made at high pressure or temperature. DFT can also misrank two forms, as r²SCAN puts rutile above anatase, and hcp Co above bcc.", "r²SCAN puts grey tin, the reference for Sn, about 0.1 eV per atom too far below white tin, the metal (against the real difference in Mehl et al., arXiv:2010.07168). So a metal's formation energy can be about 0.1 eV too high for each Sn atom, as our fit to measured intermetallics also finds, with a wide scatter. That changes its energy above the hull only where elemental Sn is a competing phase."], "caution": "Some of these results are doubtful; see the notes after them.", "values": {"sites": {"Rh": {"Vzz_1e21_V_per_m2": 1.75, "asymmetry": 0.91, "Vzz_axis": "along c"}, "Sn": {"Vzz_1e21_V_per_m2": 11.0, "asymmetry": 0.79}}}, "structure": {"origin_choice": 2, "cell": {"a": 6.326, "c": 23.205}, "sites": [["Rh", "8b", 0, 0.25, 0.125], ["Sn", "32g", 0.1793, 0.0716, 0.4383]], "relaxed_in": "r²SCAN", "starting_structure": "a calculated one from the Materials Project"}, "ground_state": {"method": "r²SCAN", "program": "dft", "energy_above_hull_meV_per_atom": 39, "magnetic_order": "none"}, "notes_on_the_results": {"notes": ["By Löwdin's projections, Rh's d orbitals hold 8.48 electrons, and dxy + dx²−y² − (dxz + dyz)/2 − dz² is −0.05, with z along the axis of Vzz. These counts move charge from anions to cations, so they compare only between sites with like neighbours, and to about 0.03 electron. A positive imbalance makes Vzz more positive, but uneven p orbitals, which aren't counted, often outweigh it.", "At Sn, a coarser mesh of k-points may change the gradient by up to a quarter, or by 0.04 × 10²¹ V/m² where it is small.", "Where the asymmetry is near 1, Vzz's sign and axis say little.", "The remaining notes are on the crystal's structure and ground state.", "Another structure of this formula, one from the Materials Project in space group P3_121, lies 14 meV per atom below the crystal."]}, "run_times": {"this_property": ["r²SCAN single point with electric field gradients, 2 runs (20 atoms): 11 s (243 k-points) and 18 s (392 k-points) on 16 vCPUs (AMD EPYC).", "r²SCAN single point (20 atoms, 243 k-points): 23 s on 16 vCPUs (AMD EPYC).", "Together these used 14 vCPU-minutes."]}}